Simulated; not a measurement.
{"series": "on α-cristobalite SiO₂(101) with 4.9 single silanols per nm²: first FeL₂ binds at O–H and loses L as HL; and in this step NH₃ replaces the grafted group's L with NH₂, releasing HL", "what_changes": "the ligand L", "about": "These values are gathered from the members' own records, and the series may have further members that aren't given here. A pair of members is compared in the methods that have both. The methods disagree on it if two put it in opposite orders, each by more than any stated margin, and it's otherwise too close to tell if one is within that margin. Signs are counted likewise. A percentage is null where the mean size is within the margin. Agreement between methods doesn't show that they're right.", "quantities": [{"quantity": "the barrier from the lowest earlier minimum on the surface to the saddle, in eV", "methods_and_checks": ["Plane-wave PAW DFT on slabs in the DFT code, with no zero-point terms. A learned potential proposed the structures, r²SCAN+rVV10 converged them, and any other method is a single point on those. This sort of step missed our check against measurements. Against 4 measured apparent activation energies, of silanes with silica's OH and of water with Al–CH₃, with zero-point terms added, r²SCAN+rVV10 was off by 0.27 eV on average (31% of their mean size), and too low in 2. On the same structures the error was 0.26 eV (30%) in HSE06-D3(BJ), 0.28 eV (33%) in rev-vdW-DF2, 0.48 eV (56%) in RPBE. Of 5 differences over 0.3 eV between those cases, r²SCAN+rVV10 had the right sign in 3, and was off by 0.45 eV (55%) on average. One reference was measured in supercritical CO₂, and one is our slope through two measured rates. No barrier of a metal precursor, or on a nitride, was checked. As a rough test of energies, one molecule's ligand exchanges in r²SCAN+rVV10 released this share of a whole cycle's measured heat, which includes the film's condensation: 72% for Al₂O₃. RPBE has no dispersion term, so can put a state that dispersion binds, as it does a large adsorbed molecule, far too high. The methods' agreement is therefore also counted without it."], "members": [{"member": "Cp", "note": "Its own record lists a doubt.", "r²SCAN+rVV10": 1.52, "HSE06-D3(BJ)": 1.56, "rev-vdW-DF2": 1.45, "RPBE": 1.36, "ωB97M-V": 1.76}, {"member": "iPr-amd", "r²SCAN+rVV10": 0.83, "HSE06-D3(BJ)": 0.86, "rev-vdW-DF2": 0.75, "RPBE": 0.68, "ωB97M-V": 0.96}], "agreement": {"margin": 0.03, "all methods but RPBE": {"on_each_member's_sign": {"agree": 2, "disagree": 0}, "on_each_pair's_order": {"agree": 1, "disagree": 0}}, "all methods": {"on_each_member's_sign": {"agree": 2, "disagree": 0}, "on_each_pair's_order": {"agree": 1, "disagree": 0}}, "HSE06-D3(BJ) against r²SCAN+rVV10": {"on_each_member's_sign": {"agree": 2, "disagree": 0}, "on_each_pair's_order": {"agree": 1, "disagree": 0}, "mean_difference": 0.035, "mean_absolute_difference_as_percent_of_the_mean_size": 3.0, "mean_absolute_difference_in_changes_between_members_as_percent_of_their_mean_size": 1.4}, "rev-vdW-DF2 against r²SCAN+rVV10": {"on_each_member's_sign": {"agree": 2, "disagree": 0}, "on_each_pair's_order": {"agree": 1, "disagree": 0}, "mean_difference": -0.075, "mean_absolute_difference_as_percent_of_the_mean_size": 6.4, "mean_absolute_difference_in_changes_between_members_as_percent_of_their_mean_size": 1.4}, "ωB97M-V against r²SCAN+rVV10": {"on_each_member's_sign": {"agree": 2, "disagree": 0}, "on_each_pair's_order": {"agree": 1, "disagree": 0}, "mean_difference": 0.185, "mean_absolute_difference_as_percent_of_the_mean_size": 15.7, "mean_absolute_difference_in_changes_between_members_as_percent_of_their_mean_size": 15.9}, "RPBE against r²SCAN+rVV10": {"on_each_member's_sign": {"agree": 2, "disagree": 0}, "on_each_pair's_order": {"agree": 1, "disagree": 0}, "mean_difference": -0.155, "mean_absolute_difference_as_percent_of_the_mean_size": 13.2, "mean_absolute_difference_in_changes_between_members_as_percent_of_their_mean_size": 1.4}}}, {"quantity": "the largest rise on the whole way from the reactants to the products, any desorption included, in eV", "methods_and_checks": ["Plane-wave PAW DFT on slabs in the DFT code, with no zero-point terms. A learned potential proposed the structures, r²SCAN+rVV10 converged them, and any other method is a single point on those. This sort of step missed our check against measurements. Against 4 measured apparent activation energies, of silanes with silica's OH and of water with Al–CH₃, with zero-point terms added, r²SCAN+rVV10 was off by 0.27 eV on average (31% of their mean size), and too low in 2. On the same structures the error was 0.26 eV (30%) in HSE06-D3(BJ), 0.28 eV (33%) in rev-vdW-DF2, 0.48 eV (56%) in RPBE. Of 5 differences over 0.3 eV between those cases, r²SCAN+rVV10 had the right sign in 3, and was off by 0.45 eV (55%) on average. One reference was measured in supercritical CO₂, and one is our slope through two measured rates. No barrier of a metal precursor, or on a nitride, was checked. As a rough test of energies, one molecule's ligand exchanges in r²SCAN+rVV10 released this share of a whole cycle's measured heat, which includes the film's condensation: 72% for Al₂O₃. RPBE has no dispersion term, so can put a state that dispersion binds, as it does a large adsorbed molecule, far too high. The methods' agreement is therefore also counted without it."], "members": [{"member": "Cp", "note": "Its own record lists a doubt.", "r²SCAN+rVV10": 1.69, "HSE06-D3(BJ)": 1.6, "rev-vdW-DF2": 1.5, "RPBE": 1.36, "ωB97M-V": 1.76}, {"member": "iPr-amd", "r²SCAN+rVV10": 2.01, "HSE06-D3(BJ)": 2.11, "rev-vdW-DF2": 1.78, "RPBE": 0.68, "ωB97M-V": 2.13}], "agreement": {"margin": 0.03, "all methods but RPBE": {"on_each_member's_sign": {"agree": 2, "disagree": 0}, "on_each_pair's_order": {"agree": 1, "disagree": 0}}, "all methods": {"on_each_member's_sign": {"agree": 2, "disagree": 0}, "on_each_pair's_order": {"agree": 0, "disagree": 1}}, "HSE06-D3(BJ) against r²SCAN+rVV10": {"on_each_member's_sign": {"agree": 2, "disagree": 0}, "on_each_pair's_order": {"agree": 1, "disagree": 0}, "mean_difference": 0.005, "mean_absolute_difference_as_percent_of_the_mean_size": 5.1, "mean_absolute_difference_in_changes_between_members_as_percent_of_their_mean_size": 59.4}, "rev-vdW-DF2 against r²SCAN+rVV10": {"on_each_member's_sign": {"agree": 2, "disagree": 0}, "on_each_pair's_order": {"agree": 1, "disagree": 0}, "mean_difference": -0.21, "mean_absolute_difference_as_percent_of_the_mean_size": 11.4, "mean_absolute_difference_in_changes_between_members_as_percent_of_their_mean_size": 12.5}, "ωB97M-V against r²SCAN+rVV10": {"on_each_member's_sign": {"agree": 2, "disagree": 0}, "on_each_pair's_order": {"agree": 1, "disagree": 0}, "mean_difference": 0.095, "mean_absolute_difference_as_percent_of_the_mean_size": 5.1, "mean_absolute_difference_in_changes_between_members_as_percent_of_their_mean_size": 15.6}, "RPBE against r²SCAN+rVV10": {"on_each_member's_sign": {"agree": 2, "disagree": 0}, "on_each_pair's_order": {"agree": 0, "disagree": 1}, "mean_difference": -0.83, "mean_absolute_difference_as_percent_of_the_mean_size": 44.9, "mean_absolute_difference_in_changes_between_members_as_percent_of_their_mean_size": 312.5}}}, {"quantity": "the saddle's energy from the gas, in eV", "methods_and_checks": ["Plane-wave PAW DFT on slabs in the DFT code, with no zero-point terms. A learned potential proposed the structures, r²SCAN+rVV10 converged them, and any other method is a single point on those. This sort of step missed our check against measurements. Against 4 measured apparent activation energies, of silanes with silica's OH and of water with Al–CH₃, with zero-point terms added, r²SCAN+rVV10 was off by 0.27 eV on average (31% of their mean size), and too low in 2. On the same structures the error was 0.26 eV (30%) in HSE06-D3(BJ), 0.28 eV (33%) in rev-vdW-DF2, 0.48 eV (56%) in RPBE. Of 5 differences over 0.3 eV between those cases, r²SCAN+rVV10 had the right sign in 3, and was off by 0.45 eV (55%) on average. One reference was measured in supercritical CO₂, and one is our slope through two measured rates. No barrier of a metal precursor, or on a nitride, was checked. As a rough test of energies, one molecule's ligand exchanges in r²SCAN+rVV10 released this share of a whole cycle's measured heat, which includes the film's condensation: 72% for Al₂O₃. RPBE has no dispersion term, so can put a state that dispersion binds, as it does a large adsorbed molecule, far too high. The methods' agreement is therefore also counted without it."], "members": [{"member": "Cp", "note": "Its own record lists a doubt.", "r²SCAN+rVV10": 0.56, "HSE06-D3(BJ)": 0.6, "rev-vdW-DF2": 0.58, "RPBE": 0.91, "ωB97M-V": 0.78}, {"member": "iPr-amd", "r²SCAN+rVV10": -0.11, "HSE06-D3(BJ)": -0.06, "rev-vdW-DF2": -0.08, "RPBE": 0.22, "ωB97M-V": 0.03}], "agreement": {"margin": 0.03, "all methods but RPBE": {"on_each_member's_sign": {"agree": 1, "disagree": 0, "too_close_to_tell": 1}, "on_each_pair's_order": {"agree": 1, "disagree": 0}}, "all methods": {"on_each_member's_sign": {"agree": 1, "disagree": 1}, "on_each_pair's_order": {"agree": 1, "disagree": 0}}, "HSE06-D3(BJ) against r²SCAN+rVV10": {"on_each_member's_sign": {"agree": 2, "disagree": 0}, "on_each_pair's_order": {"agree": 1, "disagree": 0}, "mean_difference": 0.045, "mean_absolute_difference_as_percent_of_the_mean_size": 13.4, "mean_absolute_difference_in_changes_between_members_as_percent_of_their_mean_size": 1.5}, "rev-vdW-DF2 against r²SCAN+rVV10": {"on_each_member's_sign": {"agree": 2, "disagree": 0}, "on_each_pair's_order": {"agree": 1, "disagree": 0}, "mean_difference": 0.025, "mean_absolute_difference_as_percent_of_the_mean_size": 7.5, "mean_absolute_difference_in_changes_between_members_as_percent_of_their_mean_size": 1.5}, "ωB97M-V against r²SCAN+rVV10": {"on_each_member's_sign": {"agree": 1, "disagree": 0, "too_close_to_tell": 1}, "on_each_pair's_order": {"agree": 1, "disagree": 0}, "mean_difference": 0.18, "mean_absolute_difference_as_percent_of_the_mean_size": 53.7, "mean_absolute_difference_in_changes_between_members_as_percent_of_their_mean_size": 11.9}, "RPBE against r²SCAN+rVV10": {"on_each_member's_sign": {"agree": 1, "disagree": 1}, "on_each_pair's_order": {"agree": 1, "disagree": 0}, "mean_difference": 0.34, "mean_absolute_difference_as_percent_of_the_mean_size": 101.5, "mean_absolute_difference_in_changes_between_members_as_percent_of_their_mean_size": 3.0}}}, {"quantity": "the adsorption energy, in eV", "methods_and_checks": ["Plane-wave PAW DFT on slabs in the DFT code, with no zero-point terms. A learned potential proposed the structures, r²SCAN+rVV10 converged them, and any other method is a single point on those. This sort of step missed our check against measurements. Against 4 measured apparent activation energies, of silanes with silica's OH and of water with Al–CH₃, with zero-point terms added, r²SCAN+rVV10 was off by 0.27 eV on average (31% of their mean size), and too low in 2. On the same structures the error was 0.26 eV (30%) in HSE06-D3(BJ), 0.28 eV (33%) in rev-vdW-DF2, 0.48 eV (56%) in RPBE. Of 5 differences over 0.3 eV between those cases, r²SCAN+rVV10 had the right sign in 3, and was off by 0.45 eV (55%) on average. One reference was measured in supercritical CO₂, and one is our slope through two measured rates. No barrier of a metal precursor, or on a nitride, was checked. As a rough test of energies, one molecule's ligand exchanges in r²SCAN+rVV10 released this share of a whole cycle's measured heat, which includes the film's condensation: 72% for Al₂O₃. RPBE has no dispersion term, so can put a state that dispersion binds, as it does a large adsorbed molecule, far too high. The methods' agreement is therefore also counted without it."], "members": [{"member": "Cp", "note": "Its own record lists a doubt.", "r²SCAN+rVV10": -0.95, "HSE06-D3(BJ)": -0.97, "rev-vdW-DF2": -0.87, "RPBE": -0.45, "ωB97M-V": -0.98}, {"member": "iPr-amd", "r²SCAN+rVV10": -0.93, "HSE06-D3(BJ)": -0.92, "rev-vdW-DF2": -0.83, "RPBE": -0.47, "ωB97M-V": -0.93}], "agreement": {"margin": 0.03, "all methods but RPBE": {"on_each_member's_sign": {"agree": 2, "disagree": 0}, "on_each_pair's_order": {"agree": 0, "disagree": 0, "too_close_to_tell": 1}}, "all methods": {"on_each_member's_sign": {"agree": 2, "disagree": 0}, "on_each_pair's_order": {"agree": 0, "disagree": 0, "too_close_to_tell": 1}}, "HSE06-D3(BJ) against r²SCAN+rVV10": {"on_each_member's_sign": {"agree": 2, "disagree": 0}, "on_each_pair's_order": {"agree": 0, "disagree": 0, "too_close_to_tell": 1}, "mean_difference": -0.005, "mean_absolute_difference_as_percent_of_the_mean_size": 1.6, "mean_absolute_difference_in_changes_between_members_as_percent_of_their_mean_size": null}, "rev-vdW-DF2 against r²SCAN+rVV10": {"on_each_member's_sign": {"agree": 2, "disagree": 0}, "on_each_pair's_order": {"agree": 0, "disagree": 0, "too_close_to_tell": 1}, "mean_difference": 0.09, "mean_absolute_difference_as_percent_of_the_mean_size": 9.6, "mean_absolute_difference_in_changes_between_members_as_percent_of_their_mean_size": null}, "ωB97M-V against r²SCAN+rVV10": {"on_each_member's_sign": {"agree": 2, "disagree": 0}, "on_each_pair's_order": {"agree": 0, "disagree": 0, "too_close_to_tell": 1}, "mean_difference": -0.015, "mean_absolute_difference_as_percent_of_the_mean_size": 1.6, "mean_absolute_difference_in_changes_between_members_as_percent_of_their_mean_size": null}, "RPBE against r²SCAN+rVV10": {"on_each_member's_sign": {"agree": 2, "disagree": 0}, "on_each_pair's_order": {"agree": 0, "disagree": 0, "too_close_to_tell": 1}, "mean_difference": 0.48, "mean_absolute_difference_as_percent_of_the_mean_size": 51.1, "mean_absolute_difference_in_changes_between_members_as_percent_of_their_mean_size": null}}}, {"quantity": "the reaction energy, in eV", "methods_and_checks": ["Plane-wave PAW DFT on slabs in the DFT code, with no zero-point terms. A learned potential proposed the structures, r²SCAN+rVV10 converged them, and any other method is a single point on those. This sort of step missed our check against measurements. Against 4 measured apparent activation energies, of silanes with silica's OH and of water with Al–CH₃, with zero-point terms added, r²SCAN+rVV10 was off by 0.27 eV on average (31% of their mean size), and too low in 2. On the same structures the error was 0.26 eV (30%) in HSE06-D3(BJ), 0.28 eV (33%) in rev-vdW-DF2, 0.48 eV (56%) in RPBE. Of 5 differences over 0.3 eV between those cases, r²SCAN+rVV10 had the right sign in 3, and was off by 0.45 eV (55%) on average. One reference was measured in supercritical CO₂, and one is our slope through two measured rates. No barrier of a metal precursor, or on a nitride, was checked. As a rough test of energies, one molecule's ligand exchanges in r²SCAN+rVV10 released this share of a whole cycle's measured heat, which includes the film's condensation: 72% for Al₂O₃. RPBE has no dispersion term, so can put a state that dispersion binds, as it does a large adsorbed molecule, far too high. The methods' agreement is therefore also counted without it."], "members": [{"member": "Cp", "note": "Its own record lists a doubt.", "r²SCAN+rVV10": 0.68, "HSE06-D3(BJ)": 0.55, "rev-vdW-DF2": 0.6, "RPBE": 0.41, "ωB97M-V": 0.6}, {"member": "iPr-amd", "r²SCAN+rVV10": 0.78, "HSE06-D3(BJ)": 0.8, "rev-vdW-DF2": 0.69, "RPBE": -0.06, "ωB97M-V": 0.86}], "agreement": {"margin": 0.03, "all methods but RPBE": {"on_each_member's_sign": {"agree": 2, "disagree": 0}, "on_each_pair's_order": {"agree": 1, "disagree": 0}}, "all methods": {"on_each_member's_sign": {"agree": 1, "disagree": 1}, "on_each_pair's_order": {"agree": 0, "disagree": 1}}, "HSE06-D3(BJ) against r²SCAN+rVV10": {"on_each_member's_sign": {"agree": 2, "disagree": 0}, "on_each_pair's_order": {"agree": 1, "disagree": 0}, "mean_difference": -0.055, "mean_absolute_difference_as_percent_of_the_mean_size": 10.3, "mean_absolute_difference_in_changes_between_members_as_percent_of_their_mean_size": 150.0}, "rev-vdW-DF2 against r²SCAN+rVV10": {"on_each_member's_sign": {"agree": 2, "disagree": 0}, "on_each_pair's_order": {"agree": 1, "disagree": 0}, "mean_difference": -0.085, "mean_absolute_difference_as_percent_of_the_mean_size": 11.6, "mean_absolute_difference_in_changes_between_members_as_percent_of_their_mean_size": 10.0}, "ωB97M-V against r²SCAN+rVV10": {"on_each_member's_sign": {"agree": 2, "disagree": 0}, "on_each_pair's_order": {"agree": 1, "disagree": 0}, "mean_difference": 0.0, "mean_absolute_difference_as_percent_of_the_mean_size": 11.0, "mean_absolute_difference_in_changes_between_members_as_percent_of_their_mean_size": 160.0}, "RPBE against r²SCAN+rVV10": {"on_each_member's_sign": {"agree": 1, "disagree": 1}, "on_each_pair's_order": {"agree": 0, "disagree": 1}, "mean_difference": -0.555, "mean_absolute_difference_as_percent_of_the_mean_size": 76.0, "mean_absolute_difference_in_changes_between_members_as_percent_of_their_mean_size": 570.0}}}]}